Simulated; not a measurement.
{"material": "amorphous BLaO₃ on GaN", "family": "amorphous insulators on GaN and silicon carbide", "design": {"channel": "GaN", "host": "La", "guest": "B", "share": 0.5, "nitrogen": 0}, "what": "one periodic stack of amorphous BLaO₃ and GaN(0001), with two interfaces", "formula": "Ga120La23B23H18N120O78", "method": "Quenched from the melt with the learned potential PET-MAD, and partly relaxed in r²SCAN with the channel's inner planes held. The barriers use this stack's line-up, HSE06 edges for the channel, and dielectric-dependent PBE0 edges for the vibrating glass. The channel is two mirrored halves, whose backs are capped with hydrogen and face each other across a gap.", "check_against_measurements": {"summary": "Barriers for holes were compared with 18 photoemission values from three groups, mostly of simple oxides on GaN. A change of insulator within one group's values was 0.63 eV off, against 1.03 eV for predicting no change, but among the metal oxides alone it was hardly better than predicting no change. Barriers for electrons failed the same check (1.6 eV off, no better than no change), and oxynitrides, the interface's own dipole and the other properties are unchecked.", "properties": {"barrier for holes": {"bar": "missed, with an error in a change of 0.63 eV, where 0.5 was allowed and predicting no change gives 1.03", "least_change_taken_as_resolved": "0.65 eV"}}, "failed": {"barrier for electrons": "an error in a change of 1.63 eV, against a bar of 0.50 and 1.60 for predicting no change"}}, "known_limit": "Against 12 measured cases on GaN and SiC, ten of this method's conduction edges were within about 0.8 eV, as often high as low. MgO's was about 3 eV too low, and that of an oxide of Al and Ti 1.5 eV too high. So a change in the barrier for electrons between insulators was no better than predicting none.", "caveats": ["By our own rule, a cell is partly crystallised if its cations' strongest Bragg peak is over half a perfect crystal's. Glassy ones have 0.15 to 0.4 of it, and some lie between.", "The hybrid's gaps of these glasses can miss those of real films by about 2 eV either way. Silica's is 9.9 eV against a measured 8.9 (Afanas'ev and Stesmans, 2000), and MgO's barriers on GaN are 2.3 eV for holes and 0.1 for electrons, against a measured 1.2 and 2.8 (Supardan and colleagues, 2019)."], "against_photoemission": "This very pair wasn't compared. In the check's La₂O₃ on GaN, the barrier for holes is 0.97 eV below one group's measured value. This design may miss by another amount.", "quench_ps": 13.8, "partly_crystallised": false, "strongest_bragg_peak_of_the_cations": 0.276, "barriers_ev": {"electrons": 2.392, "holes": 1.225}, "r2scan_gap_at_one_k_point_ev": 2.028, "largest_force_left_ev_angstrom": 0.113, "structure_from_learned_potential": {"lattice_angstrom": [[9.567, 5.524, 0.0], [-9.567, 5.524, 0.0], [0.0, 0.0, 47.46]], "sites_fractional": [["Ga", 0.9981, 0.4977, 0.5845], ["Ga", 0.1663, 0.8315, 0.5894], ["Ga", 0.9975, 0.9949, 0.5939], ["Ga", 0.1703, 0.3351, 0.5937], ["Ga", 0.3371, 0.6663, 0.5883], ["Ga", 0.3308, 0.1624, 0.5932], ["Ga", 0.5062, 0.4968, 0.5947], ["Ga", 0.6682, 0.8274, 0.5918], ["Ga", 0.4992, 0.9971, 0.5882], ["Ga", 0.6668, 0.3275, 0.5896], ["Ga", 0.8425, 0.6629, 0.5896], ["Ga", 0.8303, 0.1632, 0.5903], ["N", 0.1665, 0.6637, 0.5768], ["N", 0.3326, 0.9991, 0.5768], ["N", 0.1643, 0.1656, 0.5797], ["N", 0.3402, 0.4997, 0.5786], ["N", 0.5043, 0.8318, 0.5764], ["N", 0.4994, 0.3295, 0.579], ["N", 0.6708, 0.661, 0.5785], ["N", 0.8337, 0.998, 0.5786], ["N", 0.6648, 0.1617, 0.5762], ["N", 0.8304, 0.4913, 0.5754], ["N", 0.0038, 0.8348, 0.5768], ["N", 0.0005, 0.3303, 0.5783], ["Ga", 0.1677, 0.6677, 0.5351], ["Ga", 0.3333, 0.001, 0.5361], ["Ga", 0.1661, 0.1659, 0.5378], ["Ga", 0.3348, 0.4991, 0.537], ["Ga", 0.5017, 0.8336, 0.5357], ["Ga", 0.4991, 0.333, 0.5373], ["Ga", 0.6662, 0.6652, 0.5371], ["Ga", 0.8337, 0.999, 0.5371], ["Ga", 0.6665, 0.1662, 0.5356], ["Ga", 0.8317, 0.4991, 0.5347], ["Ga", 0.0006, 0.8345, 0.5362], ["Ga", 0.0006, 0.3313, 0.5361], ["N", 0.0, 0.5, 0.523], ["N", 0.1667, 0.8333, 0.523], ["N", 0.0, 0.0, 0.523], ["N", 0.1667, 0.3333, 0.523], ["N", 0.3333, 0.6667, 0.523], ["N", 0.3333, 0.1667, 0.523], ["N", 0.5, 0.5, 0.523], ["N", 0.6667, 0.8333, 0.523], ["N", 0.5, 0.0, 0.523], ["N", 0.6667, 0.3333, 0.523], ["N", 0.8333, 0.6667, 0.523], ["N", 0.8333, 0.1667, 0.523], ["Ga", 0.0, 0.5, 0.4817], ["Ga", 0.1667, 0.8333, 0.4817], ["Ga", 0.0, 0.0, 0.4817], ["Ga", 0.1667, 0.3333, 0.4817], ["Ga", 0.3333, 0.6667, 0.4817], ["Ga", 0.3333, 0.1667, 0.4817], ["Ga", 0.5, 0.5, 0.4817], ["Ga", 0.6667, 0.8333, 0.4817], ["Ga", 0.5, 0.0, 0.4817], ["Ga", 0.6667, 0.3333, 0.4817], ["Ga", 0.8333, 0.6667, 0.4817], ["Ga", 0.8333, 0.1667, 0.4817], ["N", 0.1667, 0.6667, 0.4683], ["N", 0.3333, 1.0, 0.4683], ["N", 0.1667, 0.1667, 0.4683], ["N", 0.3333, 0.5, 0.4683], ["N", 0.5, 0.8333, 0.4683], ["N", 0.5, 0.3333, 0.4683], ["N", 0.6667, 0.6667, 0.4683], ["N", 0.8333, 1.0, 0.4683], ["N", 0.6667, 0.1667, 0.4683], ["N", 0.8333, 0.5, 0.4683], ["N", 0.0, 0.8333, 0.4683], ["N", 1.0, 0.3333, 0.4683], ["Ga", 0.1667, 0.6667, 0.427], ["Ga", 0.3333, 1.0, 0.427], ["Ga", 0.1667, 0.1667, 0.427], ["Ga", 0.3333, 0.5, 0.427], ["Ga", 0.5, 0.8333, 0.427], ["Ga", 0.5, 0.3333, 0.427], ["Ga", 0.6667, 0.6667, 0.427], ["Ga", 0.8333, 1.0, 0.427], ["Ga", 0.6667, 0.1667, 0.427], ["Ga", 0.8333, 0.5, 0.427], ["Ga", 0.0, 0.8333, 0.427], ["Ga", 1.0, 0.3333, 0.427], ["N", 0.0, 0.5, 0.4135], ["N", 0.1667, 0.8333, 0.4135], ["N", 0.0, 0.0, 0.4135], ["N", 0.1667, 0.3333, 0.4135], ["N", 0.3333, 0.6667, 0.4135], ["N", 0.3333, 0.1667, 0.4135], ["N", 0.5, 0.5, 0.4135], ["N", 0.6667, 0.8333, 0.4135], ["N", 0.5, 0.0, 0.4135], ["N", 0.6667, 0.3333, 0.4135], ["N", 0.8333, 0.6667, 0.4135], ["N", 0.8333, 0.1667, 0.4135], ["Ga", 0.0, 0.5, 0.3723], ["Ga", 0.1667, 0.8333, 0.3723], ["Ga", 0.0, 0.0, 0.3723], ["Ga", 0.1667, 0.3333, 0.3723], ["Ga", 0.3333, 0.6667, 0.3723], ["Ga", 0.3333, 0.1667, 0.3723], ["Ga", 0.5, 0.5, 0.3723], ["Ga", 0.6667, 0.8333, 0.3723], ["Ga", 0.5, 0.0, 0.3723], ["Ga", 0.6667, 0.3333, 0.3723], ["Ga", 0.8333, 0.6667, 0.3723], ["Ga", 0.8333, 0.1667, 0.3723], ["N", 0.1667, 0.6667, 0.3588], ["N", 0.3333, 1.0, 0.3588], ["N", 0.1667, 0.1667, 0.3588], ["N", 0.3333, 0.5, 0.3588], ["N", 0.5, 0.8333, 0.3588], ["N", 0.5, 0.3333, 0.3588], ["N", 0.6667, 0.6667, 0.3588], ["N", 0.8333, 1.0, 0.3588], ["N", 0.6667, 0.1667, 0.3588], ["N", 0.8333, 0.5, 0.3588], ["N", 0.0, 0.8333, 0.3588], ["N", 1.0, 0.3333, 0.3588], ["H", 0.3333, 1.0, 0.3373], ["H", 0.1667, 0.1667, 0.3373], ["H", 0.3333, 0.5, 0.3373], ["H", 0.5, 0.8333, 0.3373], ["H", 0.6667, 0.6667, 0.3373], ["H", 0.6667, 0.1667, 0.3373], ["H", 0.8333, 0.5, 0.3373], ["H", 0.0, 0.8333, 0.3373], ["H", 1.0, 0.3333, 0.3373], ["Ga", 0.0042, 0.4978, 0.9975], ["Ga", 0.1715, 0.8307, 0.0005], ["Ga", 0.997, 0.9896, 0.0006], ["Ga", 0.1645, 0.3291, 0.9975], ["Ga", 0.3329, 0.6679, 0.0019], ["Ga", 0.3342, 0.1666, 0.0018], ["Ga", 0.4976, 0.4928, 0.002], ["Ga", 0.6651, 0.8287, 0.997], ["Ga", 0.5033, 0.002, 0.0019], ["Ga", 0.6647, 0.3273, 0.003], ["Ga", 0.8362, 0.6656, 0.0007], ["Ga", 0.8351, 0.1669, 0.997], ["N", 0.1639, 0.6623, 0.0144], ["N", 0.3346, 0.0002, 0.014], ["N", 0.1624, 0.1615, 0.0127], ["N", 0.3316, 0.4975, 0.0128], ["N", 0.5033, 0.8337, 0.0133], ["N", 0.5001, 0.3303, 0.0155], ["N", 0.6661, 0.6633, 0.0125], ["N", 0.8319, 0.9962, 0.0115], ["N", 0.6719, 0.1649, 0.0148], ["N", 0.835, 0.4974, 0.0121], ["N", 0.0035, 0.8285, 0.0142], ["N", 0.0007, 0.3309, 0.0123], ["Ga", 0.1654, 0.6656, 0.055], ["Ga", 0.3334, 1.0, 0.0551], ["Ga", 0.1656, 0.1665, 0.0543], ["Ga", 0.3321, 0.499, 0.0545], ["Ga", 0.5013, 0.8336, 0.0546], ["Ga", 0.5, 0.3329, 0.0559], ["Ga", 0.6668, 0.6671, 0.0543], ["Ga", 0.8326, 0.0, 0.0536], ["Ga", 0.6683, 0.1662, 0.0552], ["Ga", 0.8348, 0.5001, 0.0542], ["Ga", 0.0009, 0.833, 0.0551], ["Ga", 0.9999, 0.3329, 0.0536], ["N", 0.0, 0.5, 0.0682], ["N", 0.1667, 0.8333, 0.0682], ["N", 0.0, 0.0, 0.0682], ["N", 0.1667, 0.3333, 0.0682], ["N", 0.3333, 0.6667, 0.0682], ["N", 0.3333, 0.1667, 0.0682], ["N", 0.5, 0.5, 0.0682], ["N", 0.6667, 0.8333, 0.0682], ["N", 0.5, 0.0, 0.0682], ["N", 0.6667, 0.3333, 0.0682], ["N", 0.8333, 0.6667, 0.0682], ["N", 0.8333, 0.1667, 0.0682], ["Ga", 0.0, 0.5, 0.1094], ["Ga", 0.1667, 0.8333, 0.1094], ["Ga", 0.0, 0.0, 0.1094], ["Ga", 0.1667, 0.3333, 0.1094], ["Ga", 0.3333, 0.6667, 0.1094], ["Ga", 0.3333, 0.1667, 0.1094], ["Ga", 0.5, 0.5, 0.1094], ["Ga", 0.6667, 0.8333, 0.1094], ["Ga", 0.5, 0.0, 0.1094], ["Ga", 0.6667, 0.3333, 0.1094], ["Ga", 0.8333, 0.6667, 0.1094], ["Ga", 0.8333, 0.1667, 0.1094], ["N", 0.1667, 0.6667, 0.1229], ["N", 0.3333, 1.0, 0.1229], ["N", 0.1667, 0.1667, 0.1229], ["N", 0.3333, 0.5, 0.1229], ["N", 0.5, 0.8333, 0.1229], ["N", 0.5, 0.3333, 0.1229], ["N", 0.6667, 0.6667, 0.1229], ["N", 0.8333, 1.0, 0.1229], ["N", 0.6667, 0.1667, 0.1229], ["N", 0.8333, 0.5, 0.1229], ["N", 0.0, 0.8333, 0.1229], ["N", 1.0, 0.3333, 0.1229], ["Ga", 0.1667, 0.6667, 0.1642], ["Ga", 0.3333, 1.0, 0.1642], ["Ga", 0.1667, 0.1667, 0.1642], ["Ga", 0.3333, 0.5, 0.1642], ["Ga", 0.5, 0.8333, 0.1642], ["Ga", 0.5, 0.3333, 0.1642], ["Ga", 0.6667, 0.6667, 0.1642], ["Ga", 0.8333, 1.0, 0.1642], ["Ga", 0.6667, 0.1667, 0.1642], ["Ga", 0.8333, 0.5, 0.1642], ["Ga", 0.0, 0.8333, 0.1642], ["Ga", 1.0, 0.3333, 0.1642], ["N", 0.0, 0.5, 0.1777], ["N", 0.1667, 0.8333, 0.1777], ["N", 0.0, 0.0, 0.1777], ["N", 0.1667, 0.3333, 0.1777], ["N", 0.3333, 0.6667, 0.1777], ["N", 0.3333, 0.1667, 0.1777], ["N", 0.5, 0.5, 0.1777], ["N", 0.6667, 0.8333, 0.1777], ["N", 0.5, 0.0, 0.1777], ["N", 0.6667, 0.3333, 0.1777], ["N", 0.8333, 0.6667, 0.1777], ["N", 0.8333, 0.1667, 0.1777], ["Ga", 0.0, 0.5, 0.2189], ["Ga", 0.1667, 0.8333, 0.2189], ["Ga", 0.0, 0.0, 0.2189], ["Ga", 0.1667, 0.3333, 0.2189], ["Ga", 0.3333, 0.6667, 0.2189], ["Ga", 0.3333, 0.1667, 0.2189], ["Ga", 0.5, 0.5, 0.2189], ["Ga", 0.6667, 0.8333, 0.2189], ["Ga", 0.5, 0.0, 0.2189], ["Ga", 0.6667, 0.3333, 0.2189], ["Ga", 0.8333, 0.6667, 0.2189], ["Ga", 0.8333, 0.1667, 0.2189], ["N", 0.1667, 0.6667, 0.2324], ["N", 0.3333, 1.0, 0.2324], ["N", 0.1667, 0.1667, 0.2324], ["N", 0.3333, 0.5, 0.2324], ["N", 0.5, 0.8333, 0.2324], ["N", 0.5, 0.3333, 0.2324], ["N", 0.6667, 0.6667, 0.2324], ["N", 0.8333, 1.0, 0.2324], ["N", 0.6667, 0.1667, 0.2324], ["N", 0.8333, 0.5, 0.2324], ["N", 0.0, 0.8333, 0.2324], ["N", 1.0, 0.3333, 0.2324], ["H", 0.3333, 1.0, 0.2539], ["H", 0.1667, 0.1667, 0.2539], ["H", 0.3333, 0.5, 0.2539], ["H", 0.5, 0.8333, 0.2539], ["H", 0.6667, 0.6667, 0.2539], ["H", 0.6667, 0.1667, 0.2539], ["H", 0.8333, 0.5, 0.2539], ["H", 0.0, 0.8333, 0.2539], ["H", 1.0, 0.3333, 0.2539], ["O", 0.2805, 0.7636, 0.9215], ["O", 0.3261, 0.1489, 0.6318], ["La", 0.8349, 0.3947, 0.9275], ["O", 0.8108, 0.9896, 0.826], ["O", 0.2907, 0.1152, 0.6947], ["La", 0.3193, 0.4543, 0.851], ["B", 0.7544, 0.5841, 0.7771], ["O", 0.8493, 0.6865, 0.9611], ["O", 0.4132, 0.8369, 0.6844], ["O", 0.4299, 0.5862, 0.8982], ["La", 0.6411, 0.6264, 0.929], ["O", 0.7139, 0.1365, 0.7332], ["O", 0.0342, 0.5316, 0.8956], ["O", 0.9079, 0.4243, 0.8523], ["La", 0.774, 0.6887, 0.6556], ["La", 0.695, 0.0026, 0.927], ["B", 0.5037, 0.5572, 0.789], ["B", 0.3814, 0.88, 0.7084], ["O", 0.6394, 0.2965, 0.9642], ["O", 0.6884, 0.1897, 0.6687], ["O", 0.7972, 0.167, 0.6287], ["O", 0.0542, 0.8227, 0.7608], ["O", 0.1697, 0.3257, 0.9587], ["O", 0.868, 0.2348, 0.8974], ["O", 0.8558, 0.4158, 0.7065], ["O", 0.989, 0.0004, 0.7688], ["B", 0.2611, 0.1486, 0.7203], ["O", 0.3403, 0.712, 0.6272], ["La", 0.7662, 0.1701, 0.8474], ["O", 0.9278, 0.0605, 0.8944], ["La", 0.7802, 0.0096, 0.7765], ["O", 0.0262, 0.4868, 0.7606], ["La", 0.137, 0.9499, 0.6601], ["O", 0.0931, 0.3821, 0.7966], ["B", 0.2547, 0.355, 0.704], ["O", 0.2156, 0.8341, 0.6282], ["La", 0.9255, 0.244, 0.7084], ["O", 0.2038, 0.8328, 0.9621], ["O", 0.546, 0.9739, 0.783], ["La", 0.6358, 0.9459, 0.6616], ["O", 0.3434, 0.1981, 0.9631], ["B", 0.5813, 0.1662, 0.9518], ["O", 0.113, 0.298, 0.8948], ["La", 0.207, 0.5062, 0.9285], ["B", 0.7269, 0.2269, 0.6415], ["B", 0.7253, 0.8633, 0.7109], ["O", 0.5886, 0.2168, 0.8462], ["O", 0.3927, 0.4147, 0.6954], ["O", 0.1754, 0.4107, 0.6959], ["O", 0.98, 0.9549, 0.6316], ["O", 0.444, 0.7649, 0.869], ["La", 0.4584, 0.179, 0.8874], ["O", 0.7348, 0.6283, 0.8635], ["O", 0.4731, 0.0149, 0.7205], ["La", 0.1989, 0.2354, 0.7802], ["La", 0.3411, 0.5396, 0.6572], ["O", 0.3156, 0.2856, 0.8212], ["O", 0.6853, 0.4612, 0.9005], ["O", 0.6584, 0.8111, 0.958], ["O", 0.4671, 0.961, 0.6277], ["B", 0.048, 0.9238, 0.7754], ["O", 0.827, 0.1732, 0.9584], ["O", 0.2613, 0.8048, 0.7236], ["O", 0.891, 0.644, 0.625], ["O", 0.521, 0.0357, 0.9633], ["B", 0.9304, 0.8148, 0.9473], ["La", 0.3236, 0.9418, 0.7678], ["B", 0.4668, 0.9024, 0.8714], ["La", 0.0044, 0.6569, 0.7245], ["O", 0.3258, 0.6959, 0.9636], ["O", 0.9676, 0.7685, 0.6872], ["O", 0.1857, 0.383, 0.6305], ["O", 0.6802, 0.3077, 0.6283], ["O", 0.2815, 0.1144, 0.7463], ["O", 0.7356, 0.1921, 0.7975], ["La", 0.8469, 0.8668, 0.86], ["B", 0.0345, 0.3747, 0.7703], ["O", 0.6467, 0.7963, 0.8952], ["O", 0.0176, 0.4988, 0.9585], ["O", 0.8108, 0.9923, 0.6991], ["O", 0.5108, 0.168, 0.7847], ["O", 0.1517, 0.5341, 0.853], ["La", 0.0239, 0.5532, 0.8103], ["B", 0.9722, 0.2025, 0.8949], ["O", 0.1892, 0.7958, 0.8099], ["O", 0.421, 0.4677, 0.7678], ["O", 0.9907, 0.9423, 0.9617], ["O", 0.1346, 0.9731, 0.8006], ["B", 0.3414, 0.8374, 0.6296], ["O", 0.2224, 0.0376, 0.8969], ["La", 0.4904, 0.2809, 0.664], ["O", 0.6512, 0.6245, 0.7823], ["B", 0.5988, 0.1148, 0.7888], ["O", 0.9347, 0.8117, 0.9187], ["O", 0.9917, 0.2512, 0.7557], ["O", 0.659, 0.8054, 0.6301], ["B", 0.508, 0.7187, 0.8876], ["O", 0.361, 0.928, 0.8679], ["O", 0.4647, 0.5789, 0.8139], ["B", 0.4089, 0.3263, 0.9495], ["La", 0.5628, 0.3534, 0.8172], ["La", 0.139, 0.1273, 0.9284], ["O", 0.6448, 0.7527, 0.6917], ["O", 0.6047, 0.262, 0.7146], ["B", 0.0302, 0.4904, 0.868], ["O", 0.8006, 0.5395, 0.7986], ["O", 0.5141, 0.4876, 0.6344], ["O", 0.485, 0.4563, 0.9628], ["O", 0.5196, 0.4126, 0.8637], ["B", 0.2724, 0.7722, 0.95], ["B", 0.6508, 0.5023, 0.8755], ["B", 0.1259, 0.8669, 0.8196], ["O", 0.1955, 0.234, 0.7201], ["B", 0.6024, 0.1374, 0.723], ["O", 0.7018, 0.8291, 0.7386], ["B", 0.7223, 0.3876, 0.7051], ["La", 0.5872, 0.5768, 0.729], ["O", 0.685, 0.4782, 0.6925], ["La", 0.141, 0.806, 0.8906], ["O", 0.7839, 0.582, 0.7493], ["O", 0.604, 0.1713, 0.9232], ["O", 0.5976, 0.0061, 0.8787], ["O", 0.048, 0.8353, 0.8432], ["O", 0.3929, 0.3229, 0.9212]]}, "structure_after_r2scan": {"lattice_angstrom": [[9.567, 5.524, 0.0], [-9.567, 5.524, 0.0], [0.0, 0.0, 47.46]], "sites_fractional": [["Ga", 0.9978, 0.4985, 0.5844], ["Ga", 0.1639, 0.8343, 0.5891], ["Ga", 0.9976, 0.9952, 0.595], ["Ga", 0.1656, 0.3331, 0.5932], ["Ga", 0.3358, 0.67, 0.5885], ["Ga", 0.3321, 0.1658, 0.5938], ["Ga", 0.5041, 0.4995, 0.5943], ["Ga", 0.6666, 0.8322, 0.5927], ["Ga", 0.4976, 0.9999, 0.5877], ["Ga", 0.6662, 0.3308, 0.5898], ["Ga", 0.8361, 0.6625, 0.5909], ["Ga", 0.8281, 0.1648, 0.5911], ["N", 0.1654, 0.6659, 0.5767], ["N", 0.3306, 0.0016, 0.5765], ["N", 0.1641, 0.1654, 0.5797], ["N", 0.3364, 0.5015, 0.5789], ["N", 0.5026, 0.834, 0.5763], ["N", 0.4993, 0.3327, 0.5787], ["N", 0.6677, 0.6653, 0.5787], ["N", 0.8344, 0.0008, 0.5792], ["N", 0.664, 0.1644, 0.5762], ["N", 0.8308, 0.4946, 0.5757], ["N", 0.9992, 0.8328, 0.5773], ["N", 0.9975, 0.3305, 0.5778], ["Ga", 0.1676, 0.6679, 0.5352], ["Ga", 0.333, 0.0016, 0.536], ["Ga", 0.166, 0.1655, 0.5381], ["Ga", 0.3345, 0.4995, 0.5372], ["Ga", 0.5018, 0.8338, 0.5358], ["Ga", 0.4989, 0.3332, 0.5373], ["Ga", 0.666, 0.6662, 0.5374], ["Ga", 0.834, 0.9995, 0.5376], ["Ga", 0.6667, 0.1667, 0.5357], ["Ga", 0.8316, 0.4996, 0.5351], ["Ga", 0.9996, 0.8341, 0.5366], ["Ga", 1.0, 0.3311, 0.5361], ["N", 0.0, 0.5, 0.523], ["N", 0.1667, 0.8333, 0.523], ["N", 0.0, 0.0, 0.523], ["N", 0.1667, 0.3333, 0.523], ["N", 0.3333, 0.6667, 0.523], ["N", 0.3333, 0.1667, 0.523], ["N", 0.5, 0.5, 0.523], ["N", 0.6667, 0.8333, 0.523], ["N", 0.5, 0.0, 0.523], ["N", 0.6667, 0.3333, 0.523], ["N", 0.8333, 0.6667, 0.523], ["N", 0.8333, 0.1667, 0.523], ["Ga", 0.0, 0.5, 0.4817], ["Ga", 0.1667, 0.8333, 0.4817], ["Ga", 0.0, 0.0, 0.4817], ["Ga", 0.1667, 0.3333, 0.4817], ["Ga", 0.3333, 0.6667, 0.4817], ["Ga", 0.3333, 0.1667, 0.4817], ["Ga", 0.5, 0.5, 0.4817], ["Ga", 0.6667, 0.8333, 0.4817], ["Ga", 0.5, 0.0, 0.4817], ["Ga", 0.6667, 0.3333, 0.4817], ["Ga", 0.8333, 0.6667, 0.4817], ["Ga", 0.8333, 0.1667, 0.4817], ["N", 0.1667, 0.6667, 0.4683], ["N", 0.3333, 1.0, 0.4683], ["N", 0.1667, 0.1667, 0.4683], ["N", 0.3333, 0.5, 0.4683], ["N", 0.5, 0.8333, 0.4683], ["N", 0.5, 0.3333, 0.4683], ["N", 0.6667, 0.6667, 0.4683], ["N", 0.8333, 1.0, 0.4683], ["N", 0.6667, 0.1667, 0.4683], ["N", 0.8333, 0.5, 0.4683], ["N", 0.0, 0.8333, 0.4683], ["N", 1.0, 0.3333, 0.4683], ["Ga", 0.1667, 0.6667, 0.427], ["Ga", 0.3333, 1.0, 0.427], ["Ga", 0.1667, 0.1667, 0.427], ["Ga", 0.3333, 0.5, 0.427], ["Ga", 0.5, 0.8333, 0.427], ["Ga", 0.5, 0.3333, 0.427], ["Ga", 0.6667, 0.6667, 0.427], ["Ga", 0.8333, 1.0, 0.427], ["Ga", 0.6667, 0.1667, 0.427], ["Ga", 0.8333, 0.5, 0.427], ["Ga", 0.0, 0.8333, 0.427], ["Ga", 1.0, 0.3333, 0.427], ["N", 0.0, 0.5, 0.4135], ["N", 0.1667, 0.8333, 0.4135], ["N", 0.0, 0.0, 0.4135], ["N", 0.1667, 0.3333, 0.4135], ["N", 0.3333, 0.6667, 0.4135], ["N", 0.3333, 0.1667, 0.4135], ["N", 0.5, 0.5, 0.4135], ["N", 0.6667, 0.8333, 0.4135], ["N", 0.5, 0.0, 0.4135], ["N", 0.6667, 0.3333, 0.4135], ["N", 0.8333, 0.6667, 0.4135], ["N", 0.8333, 0.1667, 0.4135], ["Ga", 0.0, 0.5, 0.3723], ["Ga", 0.1667, 0.8333, 0.3723], ["Ga", 0.0, 0.0, 0.3723], ["Ga", 0.1667, 0.3333, 0.3723], ["Ga", 0.3333, 0.6667, 0.3723], ["Ga", 0.3333, 0.1667, 0.3723], ["Ga", 0.5, 0.5, 0.3723], ["Ga", 0.6667, 0.8333, 0.3723], ["Ga", 0.5, 0.0, 0.3723], ["Ga", 0.6667, 0.3333, 0.3723], ["Ga", 0.8333, 0.6667, 0.3723], ["Ga", 0.8333, 0.1667, 0.3723], ["N", 0.1667, 0.6667, 0.3588], ["N", 0.3333, 1.0, 0.3588], ["N", 0.1667, 0.1667, 0.3588], ["N", 0.3333, 0.5, 0.3588], ["N", 0.5, 0.8333, 0.3588], ["N", 0.5, 0.3333, 0.3588], ["N", 0.6667, 0.6667, 0.3588], ["N", 0.8333, 1.0, 0.3588], ["N", 0.6667, 0.1667, 0.3588], ["N", 0.8333, 0.5, 0.3588], ["N", 0.0, 0.8333, 0.3588], ["N", 1.0, 0.3333, 0.3588], ["H", 0.3333, 1.0, 0.3373], ["H", 0.1667, 0.1667, 0.3373], ["H", 0.3333, 0.5, 0.3373], ["H", 0.5, 0.8333, 0.3373], ["H", 0.6667, 0.6667, 0.3373], ["H", 0.6667, 0.1667, 0.3373], ["H", 0.8333, 0.5, 0.3373], ["H", 0.0, 0.8333, 0.3373], ["H", 1.0, 0.3333, 0.3373], ["Ga", 0.0038, 0.501, 0.9977], ["Ga", 0.1713, 0.834, 0.0007], ["Ga", 0.9978, 0.9934, 0.0011], ["Ga", 0.1652, 0.3341, 0.9978], ["Ga", 0.3332, 0.6718, 0.0018], ["Ga", 0.3347, 0.171, 0.0014], ["Ga", 0.4988, 0.4971, 0.0017], ["Ga", 0.666, 0.8336, 0.9971], ["Ga", 0.5037, 0.006, 0.0019], ["Ga", 0.6651, 0.3308, 0.0035], ["Ga", 0.8362, 0.6692, 0.0007], ["Ga", 0.8359, 0.1703, 0.9974], ["N", 0.1644, 0.6656, 0.0145], ["N", 0.335, 0.0043, 0.014], ["N", 0.1633, 0.1656, 0.0129], ["N", 0.3331, 0.502, 0.0129], ["N", 0.5035, 0.8375, 0.0133], ["N", 0.5003, 0.3341, 0.0156], ["N", 0.6667, 0.6674, 0.0127], ["N", 0.8328, 0.9997, 0.0121], ["N", 0.6723, 0.168, 0.015], ["N", 0.8352, 0.5012, 0.0124], ["N", 0.0037, 0.8315, 0.0144], ["N", 0.0011, 0.3346, 0.0127], ["Ga", 0.1654, 0.6659, 0.0549], ["Ga", 0.3335, 0.0006, 0.0549], ["Ga", 0.1658, 0.167, 0.0543], ["Ga", 0.3323, 0.4997, 0.0543], ["Ga", 0.5013, 0.8341, 0.0545], ["Ga", 0.4998, 0.3333, 0.0558], ["Ga", 0.6668, 0.6675, 0.0542], ["Ga", 0.8326, 0.0004, 0.0536], ["Ga", 0.6683, 0.1665, 0.0553], ["Ga", 0.8349, 0.5008, 0.0542], ["Ga", 0.0009, 0.8332, 0.0551], ["Ga", 0.9999, 0.3334, 0.0537], ["N", 0.0, 0.5, 0.0682], ["N", 0.1667, 0.8333, 0.0682], ["N", 0.0, 0.0, 0.0682], ["N", 0.1667, 0.3333, 0.0682], ["N", 0.3333, 0.6667, 0.0682], ["N", 0.3333, 0.1667, 0.0682], ["N", 0.5, 0.5, 0.0682], ["N", 0.6667, 0.8333, 0.0682], ["N", 0.5, 0.0, 0.0682], ["N", 0.6667, 0.3333, 0.0682], ["N", 0.8333, 0.6667, 0.0682], ["N", 0.8333, 0.1667, 0.0682], ["Ga", 0.0, 0.5, 0.1094], ["Ga", 0.1667, 0.8333, 0.1094], ["Ga", 0.0, 0.0, 0.1094], ["Ga", 0.1667, 0.3333, 0.1094], ["Ga", 0.3333, 0.6667, 0.1094], ["Ga", 0.3333, 0.1667, 0.1094], ["Ga", 0.5, 0.5, 0.1094], ["Ga", 0.6667, 0.8333, 0.1094], ["Ga", 0.5, 0.0, 0.1094], ["Ga", 0.6667, 0.3333, 0.1094], ["Ga", 0.8333, 0.6667, 0.1094], ["Ga", 0.8333, 0.1667, 0.1094], ["N", 0.1667, 0.6667, 0.1229], ["N", 0.3333, 1.0, 0.1229], ["N", 0.1667, 0.1667, 0.1229], ["N", 0.3333, 0.5, 0.1229], ["N", 0.5, 0.8333, 0.1229], ["N", 0.5, 0.3333, 0.1229], ["N", 0.6667, 0.6667, 0.1229], ["N", 0.8333, 1.0, 0.1229], ["N", 0.6667, 0.1667, 0.1229], ["N", 0.8333, 0.5, 0.1229], ["N", 0.0, 0.8333, 0.1229], ["N", 1.0, 0.3333, 0.1229], ["Ga", 0.1667, 0.6667, 0.1642], ["Ga", 0.3333, 1.0, 0.1642], ["Ga", 0.1667, 0.1667, 0.1642], ["Ga", 0.3333, 0.5, 0.1642], ["Ga", 0.5, 0.8333, 0.1642], ["Ga", 0.5, 0.3333, 0.1642], ["Ga", 0.6667, 0.6667, 0.1642], ["Ga", 0.8333, 1.0, 0.1642], ["Ga", 0.6667, 0.1667, 0.1642], ["Ga", 0.8333, 0.5, 0.1642], ["Ga", 0.0, 0.8333, 0.1642], ["Ga", 1.0, 0.3333, 0.1642], ["N", 0.0, 0.5, 0.1777], ["N", 0.1667, 0.8333, 0.1777], ["N", 0.0, 0.0, 0.1777], ["N", 0.1667, 0.3333, 0.1777], ["N", 0.3333, 0.6667, 0.1777], ["N", 0.3333, 0.1667, 0.1777], ["N", 0.5, 0.5, 0.1777], ["N", 0.6667, 0.8333, 0.1777], ["N", 0.5, 0.0, 0.1777], ["N", 0.6667, 0.3333, 0.1777], ["N", 0.8333, 0.6667, 0.1777], ["N", 0.8333, 0.1667, 0.1777], ["Ga", 0.0, 0.5, 0.2189], ["Ga", 0.1667, 0.8333, 0.2189], ["Ga", 0.0, 0.0, 0.2189], ["Ga", 0.1667, 0.3333, 0.2189], ["Ga", 0.3333, 0.6667, 0.2189], ["Ga", 0.3333, 0.1667, 0.2189], ["Ga", 0.5, 0.5, 0.2189], ["Ga", 0.6667, 0.8333, 0.2189], ["Ga", 0.5, 0.0, 0.2189], ["Ga", 0.6667, 0.3333, 0.2189], ["Ga", 0.8333, 0.6667, 0.2189], ["Ga", 0.8333, 0.1667, 0.2189], ["N", 0.1667, 0.6667, 0.2324], ["N", 0.3333, 1.0, 0.2324], ["N", 0.1667, 0.1667, 0.2324], ["N", 0.3333, 0.5, 0.2324], ["N", 0.5, 0.8333, 0.2324], ["N", 0.5, 0.3333, 0.2324], ["N", 0.6667, 0.6667, 0.2324], ["N", 0.8333, 1.0, 0.2324], ["N", 0.6667, 0.1667, 0.2324], ["N", 0.8333, 0.5, 0.2324], ["N", 0.0, 0.8333, 0.2324], ["N", 1.0, 0.3333, 0.2324], ["H", 0.3333, 1.0, 0.2539], ["H", 0.1667, 0.1667, 0.2539], ["H", 0.3333, 0.5, 0.2539], ["H", 0.5, 0.8333, 0.2539], ["H", 0.6667, 0.6667, 0.2539], ["H", 0.6667, 0.1667, 0.2539], ["H", 0.8333, 0.5, 0.2539], ["H", 0.0, 0.8333, 0.2539], ["H", 1.0, 0.3333, 0.2539], ["O", 0.2798, 0.7732, 0.9216], ["O", 0.3353, 0.1624, 0.6323], ["La", 0.8296, 0.4066, 0.9278], ["O", 0.8076, 0.0179, 0.8265], ["O", 0.2991, 0.149, 0.6961], ["La", 0.3173, 0.4833, 0.8504], ["B", 0.7481, 0.6082, 0.7777], ["O", 0.8482, 0.6941, 0.9613], ["O", 0.3896, 0.9172, 0.6812], ["O", 0.4251, 0.6018, 0.8988], ["La", 0.6428, 0.6435, 0.9282], ["O", 0.7173, 0.1791, 0.7354], ["O", 0.0262, 0.5466, 0.8966], ["O", 0.8991, 0.446, 0.8531], ["La", 0.7906, 0.7334, 0.6577], ["La", 0.6913, 0.0149, 0.9269], ["B", 0.493, 0.5857, 0.7891], ["B", 0.3729, 0.9366, 0.7089], ["O", 0.6402, 0.3032, 0.965], ["O", 0.6995, 0.2114, 0.6699], ["O", 0.7923, 0.1724, 0.6292], ["O", 0.0451, 0.8447, 0.7642], ["O", 0.1718, 0.3389, 0.9593], ["O", 0.8634, 0.2491, 0.8973], ["O", 0.8579, 0.4525, 0.7069], ["O", 0.9865, 0.0277, 0.7715], ["B", 0.2655, 0.1772, 0.722], ["O", 0.3369, 0.7178, 0.6277], ["La", 0.7575, 0.1901, 0.8474], ["O", 0.9221, 0.0733, 0.8947], ["La", 0.7811, 0.0452, 0.7765], ["O", 0.0279, 0.5194, 0.761], ["La", 0.1627, 0.9696, 0.6626], ["O", 0.084, 0.4048, 0.7969], ["B", 0.2562, 0.3813, 0.7049], ["O", 0.2082, 0.8359, 0.6276], ["La", 0.9173, 0.2739, 0.7074], ["O", 0.2016, 0.8385, 0.9624], ["O", 0.5486, 0.008, 0.7857], ["La", 0.6169, 0.9609, 0.6628], ["O", 0.3431, 0.2085, 0.9631], ["B", 0.5784, 0.1741, 0.9521], ["O", 0.1075, 0.3106, 0.8948], ["La", 0.2027, 0.5148, 0.9282], ["B", 0.7281, 0.2386, 0.642], ["B", 0.715, 0.8926, 0.712], ["O", 0.5761, 0.2308, 0.8459], ["O", 0.3935, 0.4427, 0.6956], ["O", 0.1719, 0.4291, 0.6956], ["O", 0.9895, 0.9549, 0.6326], ["O", 0.4397, 0.7776, 0.8686], ["La", 0.453, 0.1934, 0.8876], ["O", 0.7204, 0.6478, 0.8682], ["O", 0.4776, 0.0517, 0.7241], ["La", 0.1951, 0.2653, 0.7794], ["La", 0.3269, 0.5318, 0.6545], ["O", 0.3177, 0.3204, 0.8196], ["O", 0.6756, 0.4661, 0.9008], ["O", 0.6595, 0.8224, 0.9583], ["O", 0.4604, 0.9659, 0.6263], ["B", 0.0441, 0.9496, 0.7785], ["O", 0.8288, 0.1766, 0.9589], ["O", 0.2594, 0.8486, 0.7248], ["O", 0.8555, 0.6324, 0.6271], ["O", 0.5204, 0.0431, 0.9634], ["B", 0.9303, 0.8237, 0.9479], ["La", 0.324, 0.9686, 0.7709], ["B", 0.4614, 0.9157, 0.8708], ["La", 0.0042, 0.6887, 0.7273], ["O", 0.3238, 0.7019, 0.9637], ["O", 0.9805, 0.8049, 0.6885], ["O", 0.1639, 0.3702, 0.63], ["O", 0.6758, 0.313, 0.6284], ["O", 0.2766, 0.1338, 0.7477], ["O", 0.7379, 0.2314, 0.7979], ["La", 0.8392, 0.8866, 0.8592], ["B", 0.0323, 0.404, 0.7701], ["O", 0.6393, 0.814, 0.8964], ["O", 0.0126, 0.5045, 0.9589], ["O", 0.7977, 0.0208, 0.6999], ["O", 0.5112, 0.2002, 0.7839], ["O", 0.1431, 0.5549, 0.8538], ["La", 0.0171, 0.5761, 0.811], ["B", 0.9668, 0.2155, 0.8949], ["O", 0.1863, 0.8193, 0.8118], ["O", 0.4092, 0.5042, 0.7673], ["O", 0.9933, 0.9506, 0.9624], ["O", 0.1294, 0.9967, 0.8037], ["B", 0.3352, 0.8427, 0.6293], ["O", 0.2202, 0.0497, 0.8987], ["La", 0.4985, 0.3086, 0.6646], ["O", 0.6401, 0.6406, 0.783], ["B", 0.6013, 0.1505, 0.7893], ["O", 0.9328, 0.8219, 0.9193], ["O", 0.992, 0.2835, 0.7546], ["O", 0.6592, 0.8279, 0.631], ["B", 0.5023, 0.734, 0.8881], ["O", 0.3541, 0.9392, 0.8679], ["O", 0.458, 0.6144, 0.8138], ["B", 0.4065, 0.337, 0.9494], ["La", 0.5609, 0.3781, 0.8176], ["La", 0.1331, 0.1391, 0.9287], ["O", 0.6321, 0.7815, 0.6928], ["O", 0.6069, 0.2983, 0.7144], ["B", 0.021, 0.5093, 0.8686], ["O", 0.7977, 0.5683, 0.7994], ["O", 0.5, 0.4909, 0.6336], ["O", 0.4898, 0.467, 0.9626], ["O", 0.5113, 0.428, 0.8642], ["B", 0.2711, 0.7795, 0.9501], ["B", 0.64, 0.5143, 0.8769], ["B", 0.1202, 0.8873, 0.8215], ["O", 0.2055, 0.2669, 0.7226], ["B", 0.6049, 0.1768, 0.7249], ["O", 0.696, 0.8588, 0.7396], ["B", 0.7252, 0.4261, 0.7056], ["La", 0.581, 0.6054, 0.73], ["O", 0.687, 0.5154, 0.6931], ["La", 0.1379, 0.819, 0.8914], ["O", 0.7771, 0.6067, 0.7498], ["O", 0.5983, 0.181, 0.9235], ["O", 0.592, 0.0201, 0.8781], ["O", 0.0381, 0.8492, 0.8448], ["O", 0.3836, 0.3334, 0.9214]]}, "definitions": "The barrier for holes is the channel's valence edge less the insulator's, and that for electrons is the insulator's conduction edge less the channel's. By our own rule, the glass's valence edge passes over one filled level for every 20 anions, which in oxides usually puts it 0.2 to 0.7 eV under the highest, and with nitrogen can put it further. Its conduction edge passes over up to as many empty levels that are spread over fewer than ten atoms.", "run_times": ["r²SCAN and HSE06 on the channel's crystal (4 atoms): 11 s on 16 vCPUs (Intel Xeon).", "melt, quench and vibrations of the glass with PET-MAD, 6 runs (105 atoms): 2,543 to 3,599 s each on 4 vCPUs (AMD EPYC).", "r²SCAN relaxation of the glass in the DFT code, 6 runs (105 atoms): 509 to 1,582 s each on 16 vCPUs (AMD EPYC, Intel Xeon).", "levels of the glass in the DFT code, once with HSE06 and twice with dielectric-dependent PBE0, 6 runs (105 atoms): 310 to 677 s each on 16 vCPUs (AMD EPYC, Intel Xeon).", "melt and quench of the insulator on the channel with PET-MAD, 10 runs (292 atoms): 1,561 to 2,858 s each on 16 vCPUs (AMD EPYC).", "r²SCAN relaxation of the stack in the DFT code, 10 runs (382 atoms): 406 to 1,367 s each on 16 vCPUs (AMD EPYC, Intel Xeon)."]}